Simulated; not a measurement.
{"formula": "Pt2RhAl", "space_group": "Cmmm", "property": "orbital make-up of the electronic states", "method": {"name": "r²SCAN, with Löwdin's projections of the states", "program": "our DFT code", "known_error": "In our tests on 61 crystals, our DFT code and VASP agreed within 0.05 eV on a centre and 1 point on a share nine times in ten, but another choice of orbitals often changes a share by 10 to 60% of itself, and typically moves a centre by 0.1 eV, or by 0.3 for an early metal's d and 0.7 for a metal's p."}, "notes": ["Our DFT code projects the states on free atoms' orbitals, made orthogonal by Löwdin's method, and our own script averages over energy, so counts and shares are approximate.", "A shell's centre is the mean energy of the middle 80% of its filled states, over all its element's atoms, and its marks are the means around their 10% and 90% points. Its count includes its share of the bonds, so a formally empty shell has one too.", "Energies are from the Fermi level, and states are counted down to −12 eV, or −17 for Al 3p. A shell may have gaps between its marks, so its centre is a mean and needn't be a level. Weight in a distant band can pull a mark far out, and the centre too.", "Densities of states are of both spins, and are converged to about 5%, except beside narrow peaks and in dips. Those at the Fermi level are averaged over about 0.1 eV, so beside a steep edge they take in its tail.", "The rest of the states lies in shells that aren't named, such as most elements' outer s, or in no orbital, as between the atoms. Most metals' empty p shells aren't projected on, so their neighbours' counts and shares take in part of that weight.", "These states are calculated without spin–orbit coupling, which would split Pt 5d."], "structure": {"cell": {"a": 5.457, "b": 7.519, "c": 2.805}, "sites": [["Pt", "4e", 0.25, 0.25, 0], ["Rh", "2c", 0.5, 0, 0.5], ["Al", "2d", 0, 0, 0.5]], "relaxed_in": "r²SCAN", "starting_structure": "a calculated one from the Alexandria database"}, "values": {"filled_shells": {"Pt 5d": {"electrons_per_atom": 8.9, "centre_eV": -4.02, "lower_mark_eV": -6.3, "upper_mark_eV": -1.4}, "Rh 4d": {"electrons_per_atom": 8.3, "centre_eV": -2.72, "lower_mark_eV": -5.8, "upper_mark_eV": -0.6}, "Al 3p": {"electrons_per_atom": 2.2, "centre_eV": -4.98, "lower_mark_eV": -8.2, "upper_mark_eV": -1.5}}, "states_at_the_fermi_level_per_eV_per_atom": 0.65, "mean_states_per_eV_per_atom_in_ranges_from_the_fermi_level": {"−1.5 to 0 eV": 0.8, "−0.3 to 0 eV": 0.66, "0 to 0.3 eV": 0.64, "0 to 1.5 eV": 0.5}, "shares_at_the_fermi_level_percent": {"Rh 4d": 46, "Pt 5d": 42, "Al 3p": 4, "the rest": 8}, "states_at_the_fermi_level_per_eV_per_atom_of_its_element": {"Pt 5d": 0.55, "Rh 4d": 1.19, "Al 3p": 0.091}}, "ground_state": {"method": "r²SCAN", "program": "our DFT code", "energy_above_hull_meV_per_atom": 74, "magnetic_order": "none"}, "notes_on_the_results": {"notes": ["Within 1.5 eV of the Fermi level the density of states, per eV and atom and averaged over about 0.1 eV, is highest (1.12) at −1.05 eV. Within 1.5 eV of the Fermi level it is lowest (0.36) at the upper end of that range.", "The remaining notes are on the crystal's structure and ground state.", "Another structure of this formula, one from Alexandria in space group Fmmm, lies 65 meV per atom below the crystal."]}, "run_times": {"this_property": ["Our DFT code, r²SCAN single point with density of states (4 atoms, 832 k-points, 5,175-point k-mesh for the density of states): 17 s on 4 vCPUs (AMD EPYC)."]}}